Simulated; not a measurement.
{"material": "amorphous Si₈₁Y₁₉ oxynitride with 34% N", "family": "silicate, aluminate and oxynitride glasses", "design": {"Al": 0, "Mg": 0, "Sr": 0, "La": 0, "Y": 19, "Sc": 0, "Ta": 0, "Ti": 0, "nitrogen": 34}, "nominal_atomic_percent": {"Si": 30.82, "Y": 7.23, "O": 40.89, "N": 21.06}, "method": "A learned potential (a NEP fitted to r²SCAN) cooled 16 melts of about 400 atoms from 4150 K at 7 K/ps in LAMMPS. Anions were kept from pairing in the melts, and any percentage of N in the name is of the anions. The densities and neighbours are the potential's, at 300 K, over the 16 that stayed amorphous. The mean coordination counts the anions around a cation, which lie within 2.1 Å of Si and 3 Å of Y, or 0.1 Å more for nitrogen. The neighbours are counted in the same way. The rest are means over small cells, which the potential quenched faster. r²SCAN in the DFT code relaxed the atoms without spin, in a cell whose volume the potential had set, and HSE06 was run on the result. A gap lies between a cell's highest filled and lowest empty levels at Γ, so tail and defect states count. The formation energy is from the elements' crystals and O₂ and N₂ molecules, with no correction. The quench is many orders of magnitude faster than any real melt's, and the glass has no hydrogen or pores, so a deposited film may be denser or lighter. This composition may crystallise, unmix or lose nitrogen when it is really melted.", "check_against_measurements": {"summary": "This method's density was compared with 56 measurements on bulk silicate, aluminate and oxynitride glasses, of which 23 were new after the potential's last refit. It was 4% low on average and 11% low at worst, in the only glass with Ta, and a change between two glasses was off by 3.7% (root mean square). Only one glass had Ti, and every one with nitrogen also had Mg, Sr, Sc, Y or La. The number density is the same quantity over the known mean mass, so it has the same errors. No deposited film was compared, and nor was any gap, formation energy or coordination number.", "properties": {"density": {"bar": "met", "least_change_taken_as_resolved": "8%"}, "number density": {"bar": "met", "least_change_taken_as_resolved": "8%"}}}, "density_g_per_cm3": {"mean": 3.148, "standard_error": 0.01}, "atoms_per_nm3": {"mean": 77.153, "standard_error": 0.242}, "mean_coordination": {"mean": 4.452, "standard_error": 0.007}, "formation_energy_ev_per_atom": {"mean": -2.356, "standard_error": 0.011}, "r2scan_gap_ev": {"mean": 3.548, "standard_error": 0.14}, "hse06_gap_ev": {"mean": 4.483, "standard_error": 0.144}, "each_glass_density_g_per_cm3": [3.158, 3.229, 3.172, 3.123, 3.085, 3.195, 3.089, 3.129, 3.174, 3.109, 3.189, 3.129, 3.153, 3.142, 3.157, 3.142], "neighbours": {"Si": {"O": {"number": 2.247, "distance_angstrom": 1.647}, "N": {"number": 1.758, "distance_angstrom": 1.729}}, "Y": {"O": {"number": 4.546, "distance_angstrom": 2.397}, "N": {"number": 1.812, "distance_angstrom": 2.474}}}, "small_cells": {"asked": 6, "relaxed": 6, "with_hse06": 6, "whose_relaxation_ended_early": 0, "with_crystalline_order": 0}, "run_times": ["a learned potential's quench at 7 K/ps in LAMMPS, 4 melts to a run, 4 runs (397 to 402 atoms): 3,267 to 5,475 s each on 4 vCPUs (AMD EPYC, Intel Xeon).", "a learned potential's quench of 6 small cells in LAMMPS (84 atoms): 201 s on 4 vCPUs (AMD EPYC).", "r²SCAN relaxation, 6 runs (76 to 84 atoms): 16 to 48 s each on 16 vCPUs (AMD EPYC).", "r²SCAN single point, 6 runs (76 to 84 atoms): 6 to 17 s each on 16 vCPUs (AMD EPYC, Intel Xeon).", "HSE06 single point, 6 runs (76 to 84 atoms): 13 to 42 s each on 16 vCPUs (AMD EPYC, Intel Xeon)."]}